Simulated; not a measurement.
{"film": "amorphous In–Ta oxide (In:Ta = 5:1)", "defect": "one H in an oxygen vacancy", "series": "Single H atoms in oxygen vacancies in amorphous In–Ta oxide (In:Ta = 5:1), from site to site", "method": "Plane-wave PAW DFT in our DFT code, at the one k-point (¼, ¼, ¼) and at the film's own fixed lattice. r²SCAN found the structures, with the middle of a smooth cutoff at 330 eV in the searches and then at 540 eV. HSE06, DD-PBE0 and HISS are single points at those structures, at 510 eV. DD-PBE0 has 1/ε∞ = 0.243 of exact exchange, by the film's calculated ε∞, and HISS is a double range-separated hybrid. An even number of electrons was relaxed without spin, and then tested for a lower magnetic state in r²SCAN, but in the hybrids' single points only at saddles with a narrow gap, and where Ta has about a fifth or more of r²SCAN's highest filled level. \"HSE06, relaxed\" is no single point, but has each structure converged again in HSE06. At each charge DFT relaxed starting structures about the site, and for a full shell that stayed there a learned potential proposed more. The lowest form at the site was taken, which needn't be the lowest in the cell. Where hops were searched, it then settled, step by step, into any lower minimum that it reaches with its electrons kept, either over less than 0.2 eV or, if that minimum is no hop away, by a way no higher than its lowest hop. Values are for the settled form unless they say otherwise. No search was made for single electrons on one or two Ta ions, which r²SCAN may not hold. Only forms with the H on metal were searched, and a hydroxyl beside trapped electrons may lie lower, as one did by 1.1 eV in r²SCAN in a cell of amorphous SnO₂. Further electrons count as the defect's if a metal within 4.2 Å of the H has a good share of them, so their trap may be a new bond beside it. Some starts at −1 moved metals, an O or the H by 1 to 3 Å to make room for one, and how fast such a form arises is unknown. The learned potential followed up only the first round of those starts, and only where that gave a new or lower form. A formation energy has the Fermi level at the conduction edge, counts O from ½O₂ and H from ½H₂ at rest, and has Kumagai and Oba's correction for a charge's images. A level (q/q′) is the Fermi level at which those charges tie. Levels are counted from the same method's conduction edge in the perfect cell, with its atoms at rest, so a negative one is in the gap and a positive one in the band. That edge is at Γ, from a 2×2×2 mesh. Electrons that spread over more than a quarter of the atoms are the band's, and give no value. Atoms' shares and charges, lengths and harmonic wavenumbers are r²SCAN's. A free energy adds the ideal gas and three modes for each atom that comes or goes, and no other change in the film's vibrations or edges. To see whether the glass itself had relaxed, each full shell's form was undone, with any missing O put back in the best of up to 25 holes. A form one hop away wasn't, and may include such a gain. It's the end of one of the lowest few hops, and others may end lower. A metal counts as bonded to O and to H within 2.65 and 2.45 Å for In and 2.6 and 2.3 Å for Ta. A bond to O is broken or made if it passes that by 0.15 Å on both sides. Coordinates are in Å from the O, the vacant site, the H or the middle of two H.", "film's_making": "The film is modelled by 6 cubic and periodic cells of 160 atoms, with no surface and no hydrogen of their own. They're fully oxidised (In at +3, Ta at +5), so no cation dopes them, and they have no carriers. A learned potential cooled each from a melt, at 30 K/ps from 1,900 to 700 K, at no pressure. Its cations began mixed at random, and cells so small can't show whether they would separate. r²SCAN relaxed the cells to zero pressure, though a cube keeps a shear stress, mostly of 1 to 2 GPa, and aged them: it put a vacancy (neutral, and +2) or a proton at each O, or a hydride beside each metal atom, relaxed, undid that and relaxed again, and kept forms that were over 0.04 eV lower with no O–O or metal–metal bond. A wider search can still find lower ones. A sputtered or ALD film isn't made so, and its structure may differ.", "known_errors": "A random sample of defects was repeated, across some tens of amorphous oxides of In or Sn with various other cations. At the same structures, 34 r²SCAN levels differed in VASP by 0.03 eV, and 70 formation energies by 0.05 (root mean squares; 2 and 4% of the gap). From each method's conduction edge, 136 levels lay on average 0.53 eV higher in r²SCAN than in the RPA with G₀W₀'s edge, and 0.38 higher in HSE06 (20 and 14% of G₀W₀'s gap). DD-PBE0's and HISS's differed from the RPA's by 2 and 4% of it (root mean squares), though their gaps are 19 and 23% wider. None of those was a one-electron level, or that of a hydroxyl's own search. The following tests are of the same methods in amorphous In–Ga–Zn oxides, and not in this film. At 34 sites r²SCAN's search was repeated with twice the effort and another seed. Of their 60 forms, 49 kept their energy within 0.05 eV. Seven came out lower, by up to 0.4 eV (about 30% of r²SCAN's gap), and four higher, by up to 0.75. Forms in five compositions were relaxed again in cells eight times as large, in r²SCAN at the lower cutoff and with no new search. Some bare vacancies then gave their electrons to the band, and fell by 0.4 to 1.5 eV (30% of r²SCAN's gap or more), so the small cell can hold forms that a film wouldn't. They were all three neutral ones whose filled level lay within 0.3 eV of the conduction edge, three of 13 from there to 0.7, and seven of nine at +1 within 0.6, but none of 13 deeper forms. With electrons kept at the defect, 39 levels moved by 0.05 eV (root mean square; 4% of that gap), and 81 formation energies by 0.06, but 20 others, in which more than five atoms move over 0.5 Å, by 0.18 (15%). Those tests were made before starts that rearrange the film were added at −1. With about twice the starts, that form's energy then stayed within 0.05 eV at 11 of 16 sites, fell at two, by up to 0.7 eV (about half of r²SCAN's gap), and rose at three, by up to 0.5. In cells eight times as large, 20 forms with two electrons trapped beside one H were relaxed again too. Five of the nine whose filled level lay over r²SCAN's conduction edge or within 0.3 eV of it gave them to the band, but none of 11 deeper ones. With their electrons kept, their levels moved by 0.05 eV (root mean square; 3% of r²SCAN's gap).", "lab_check": "Nothing that this method gives for defects in this film has been checked against measurements. Against six measured amorphous oxides with Sn or Mg, HSE06's gaps were on average 31% too narrow, and HISS's and DD-PBE0's 12 and 15% off (root mean squares). What follows is of the same method in oxides of In, Ga and Zn alone. We found no measured thermodynamic level or formation energy of this defect in an amorphous film, so those and their trends with composition are unchecked. In crystalline ZnO, r²SCAN makes H on an O site a shallow donor, as is observed. Five of hydrogen's harmonic wavenumbers in crystalline ZnO and In₂O₃ were 5.3% from measured ones in r²SCAN (root mean square, with the stretches' anharmonicity taken out), which just misses our bar of 5%. This defect's two were 8% low and 5% high. HSE06's gap of amorphous InGaZnO₄ is 21% under measured ones, and DD-PBE0's and HISS's are 8 to 9% over.", "cell": {"atoms": "In50 Ta10 O100", "side_Å": 12.72, "film's_density_g/cm³": 7.25}, "site": "cell 6, site 86 (In2Ta), an O that was chosen at random, apart from its cell's others, but its defect then led to a lower form of the cell, in which it needn't be a typical one", "that_O_in_the_perfect_film": {"its_metals_(and_how_many_O_each_has)": "Ta at 1.88 Å (5 O), In at 2.16 Å (6 O), In at 2.19 Å (6 O)", "Bader_charge_e": -1.24, "electron's_potential_energy_over_the_mean_at_O_eV": -0.29, "atoms_within_3.5_Å_xyz": "O 0.00 0.00 0.00; Ta 1.34 -0.84 1.02; In -1.76 1.13 0.55; In 0.00 -0.04 -2.19; O 1.23 -2.20 -0.56; O -0.13 2.66 0.35; O -1.60 1.59 -1.59; O 1.71 0.58 2.25; O 0.34 -1.90 2.14; O -1.73 -1.17 -2.04; O 2.82 0.95 -0.30; O -1.89 0.05 2.56; O 1.15 1.73 -2.42; In 1.86 2.60 1.07; O -3.49 -0.02 -0.30"}, "cell's_gap_eV": {"r²SCAN": 1.77, "HSE06": 2.72, "DD-PBE0": 3.36, "HISS": 3.62, "HSE06, relaxed": 2.77}, "calculated_static_permittivity_in_the_correction": 18.8, "charges": [{"charge": "+1", "starting_structures": "30, of which 1 went to another place or bonding", "hydrogen_is": "H on metal", "hydrogen": [{"nearest_O_Å": 2.307, "its_metals": "In at 1.87 Å (5 O), Ta at 1.94 Å (5 O)", "Bader_charge_e": -0.51}], "from_the_chosen_site_Å": 0.36, "film's_change": {"furthest_move": "O by 1.05 Å", "move_over_0.5_Å": "10 O and 3 In", "bonds_broken": "7 In–O and 3 Ta–O", "bonds_made": "9 In–O"}, "atoms_within_3.5_Å_xyz": "H 0.00 0.00 0.00; In -1.53 1.04 0.27; Ta 1.65 -0.76 0.69; O 1.26 -1.50 -1.22; O -0.01 2.61 0.09; O 1.54 0.47 2.08; O 0.61 -2.08 1.51; In 0.38 -0.07 -2.63; O -1.23 1.40 -1.98; O -1.63 -0.11 2.22; O 2.91 0.73 -0.23; O -1.41 -1.19 -2.52; O -3.26 -0.05 -0.64; In 1.83 2.61 1.18; O 1.51 1.78 -2.53", "H's_wavenumbers_cm⁻¹": [1699, 938, 580], "formation_energy_eV": {"r²SCAN": 3.42, "HSE06": 3.48, "DD-PBE0": 3.77, "HISS": 4.18, "HSE06, relaxed": 3.5}, "of_which_the_images'_correction_in_r²SCAN_eV": 0.05, "to_add_for_a_free_energy_eV": {"note": "Those two gases can't be in equilibrium together. In H₂, water sets a far lower potential for O, which wasn't calculated."}}, {"charge": "0", "starting_structures": "6, of which 6 gave electrons to the conduction band", "no_form": "r²SCAN found none here, and the hybrids weren't tried."}, {"charge": "−1", "starting_structures": "60, of which 34 gave electrons to the conduction band, 6 trapped their charge elsewhere in the film and 1 went to another place or bonding", "hydrogen_is": "H on metal", "hydrogen": [{"nearest_O_Å": 2.367, "its_metals": "Ta at 1.85 Å (5 O), In at 1.95 Å (4 O)", "Bader_charge_e": -0.52}], "trapped_electrons": {"of_the_highest_filled_level": "In with 4 O has 20% (and gains 0.65 e), In with 4 O has 12% (and gains 0.46 e)", "closest_of_those_metals": "In–In at 3.02 Å, against 3.86 in the perfect film"}, "from_the_chosen_site_Å": 0.5, "film's_change": {"furthest_move": "O by 1.31 Å", "move_over_0.5_Å": "14 O and 3 In", "bonds_broken": "9 In–O and 3 Ta–O", "bonds_made": "12 In–O"}, "atoms_within_3.5_Å_xyz": "H 0.00 0.00 0.00; Ta 1.39 -1.05 0.63; In -1.85 0.60 0.11; O 0.94 -1.68 -1.37; O -0.30 2.35 -0.08; O 1.42 0.02 2.16; O 2.57 0.49 -0.28; O 0.28 -2.41 1.33; In 0.13 -0.26 -2.80; O -1.61 1.11 -2.12; O -1.90 -0.44 2.16; In 1.57 2.31 0.93; O 1.21 1.58 -2.67", "H's_wavenumbers_cm⁻¹": [1769, 828, 721], "trapped_electrons'_Kohn–Sham_level_eV": {"r²SCAN": -0.39, "HSE06": -0.85, "DD-PBE0": -1.46, "HISS": -1.27, "HSE06, relaxed": -1.02}, "formation_energy_eV": {"r²SCAN": 5.08, "HSE06": 4.89, "DD-PBE0": 4.59, "HISS": 5.1, "HSE06, relaxed": 4.82}, "of_which_the_images'_correction_in_r²SCAN_eV": 0.06, "to_add_for_a_free_energy_eV": {"note": "Those two gases can't be in equilibrium together. In H₂, water sets a far lower potential for O, which wasn't calculated."}}], "level_(+1/−1)_from_the_conduction_edge_eV": {"r²SCAN": 0.83, "HSE06": 0.7, "DD-PBE0": 0.41, "HISS": 0.46, "HSE06, relaxed": 0.66}, "stable_charge_at_the_conduction_edge,_before_any_hop": {"r²SCAN": "+1", "HSE06": "+1", "DD-PBE0": "+1", "HISS": "+1", "HSE06, relaxed": "+1"}, "those_methods_agree_on_it": true, "repeats": [{"method": "Exact exchange with RPA correlation in our DFT code, on r²SCAN's orbitals, with a screening cutoff of 200 eV and at the same k-point and structures. The program warns of so coarse a mesh, but in one InGaZnO₄ cell a 2×2×2 one moved a level and two barriers by under 0.01 eV (about 1% of a barrier). The gap and the edge are G₀W₀'s, on r²SCAN, with a 2×2×2 mesh and a screening cutoff of 100 eV, and the images' correction is r²SCAN's.", "cell's_gap_eV": 2.92, "level_(+1/−1)_from_the_conduction_edge_eV": 0.41}], "notes": ["Adding this defect and undoing it lowered the cell by 0.09 eV in r²SCAN, so the search began again from the lower cell, in which the chosen O may have moved, and all values are counted from that.", "At charge +1, the film doesn't go back once the defect is undone, but in r²SCAN stays 0.24 eV over where it began.", "At charge −1, a start whose charge was trapped further off, and so doesn't count as this defect's, lay 0.5 eV lower in the search.", "At charge −1, a start in which the vacancy or its H went to another place or bonding lay 0.2 eV lower in the search.", "At charge −1, the film doesn't go back once the defect is undone, but in r²SCAN stays 0.31 eV over where it began."], "note_on_the_runs": "A run of rough relaxations has up to four, with the time of all and the steps of the longest.", "run_times": ["rough r²SCAN relaxations of a search, in our DFT code, 91 runs (160 atoms): 78 to 4,218 s each on 4 vCPUs (AMD EPYC, AMD EPYC 9755, Intel Xeon).", "relaxations with a learned potential, and not DFT, 4 runs (160 atoms): 6 to 10 s each on one shared H100.", "r²SCAN relaxation and single point, in our DFT code, 6 runs (160 atoms): 264 to 675 s each on 8 vCPUs (AMD EPYC, AMD EPYC 9755, Intel Xeon).", "single points in HSE06, DD-PBE0, HISS, with the search for lower states, in our DFT code, 3 runs (160 atoms): 65 to 71 s each on one H100.", "HSE06 relaxation and single point, in our DFT code, 3 runs (160 atoms): 24 to 48 s each on one H100.", "r²SCAN force constants by finite differences, in our DFT code, 3 runs (160 atoms): 341 to 701 s each on 8 vCPUs (Intel Xeon).", "the molecule O₂ in each method, in our DFT code (2 atoms): 53 s on one H200.", "the molecule H₂ in each method, in our DFT code (2 atoms): 69 s on one H200.", "single point with r²SCAN, then GW, in our DFT code (160 atoms): 42 s on one H100.", "single point with r²SCAN, then the RPA, in our DFT code, 2 runs (160 atoms): 95 to 98 s each on one H100.", "single points in r²SCAN, HSE06, DD-PBE0, HISS, with the search for lower states, in our DFT code (160 atoms): 129 s on one H100.", "single points in HSE06, with the search for lower states, in our DFT code (160 atoms): 47 s on one H100."]}